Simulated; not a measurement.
{"formula": "Na2CuScF7", "space_group": "Pnma", "property": "electric field gradients and quadrupole couplings", "method": {"name": "r²SCAN+U (U = 3 eV on Cu)", "program": "dft", "known_error": "In our tests on 74 crystals, none a known magnet or with a U, 83 quadrupole couplings lay typically 10% from the measured ones, but small ones can be far off, and in four salts with nearly degenerate d orbitals Fe's Mössbauer splittings were mostly 1.6 to 3 times too large."}, "notes": ["The gradients are for atoms at rest. Vzz is the tensor's principal value of largest size. A coupling is the size of eQVzz/h, for the isotope's tabulated quadrupole moment Q (Stone, IAEA, INDC(NDS)-0833, 2021). A site's number counts its element's sites in the structure's order.", "The gradients are those of the magnetic state, whose order, uneven filling of the orbitals or slight distortion can give a site a gradient or an asymmetry that the structure's symmetry forbids. Where it makes a site's atoms differ, the largest is given. An NQR line leaves out the hyperfine field of that order, which would split it.", "The remaining notes are on the crystal's structure and ground state.", "In our tests on five chlorides and bromides, the gap in r²SCAN with a U was up to 1.5 eV too narrow. We have tested no fluoride, whose gap may be several eV too narrow.", "r²SCAN+U can choose the wrong magnetic order, or give one to a crystal that really has none."], "caution": "Some of these results are doubtful; see the notes after them.", "values": {"sites": {"Na1": {"Vzz_1e21_V_per_m2": 1.05, "asymmetry": 0.61, "isotope": "23Na", "quadrupole_coupling_size_MHz": 2.64, "highest_NQR_line_MHz": 1.4}, "Na2": {"Vzz_1e21_V_per_m2": 0.68, "asymmetry": 0.99, "isotope": "23Na", "quadrupole_coupling_size_MHz": 1.72, "highest_NQR_line_MHz": 0.99}, "Cu": {"Vzz_1e21_V_per_m2": 24.2, "asymmetry": 0.79, "Vzz_axis": "towards a neighbouring F", "isotope": "63Cu", "quadrupole_coupling_size_MHz": 129, "highest_NQR_line_MHz": 70.6}, "Sc": {"Vzz_1e21_V_per_m2": 3.17, "asymmetry": 0.62, "isotope": "45Sc", "quadrupole_coupling_size_MHz": 16.9, "highest_NQR_line_MHz": 3.47}, "F1": {"Vzz_1e21_V_per_m2": -5.77, "asymmetry": 0.64}, "F2": {"Vzz_1e21_V_per_m2": 3.1, "asymmetry": 0.32}, "F3": {"Vzz_1e21_V_per_m2": 2.78, "asymmetry": 0.66}, "F4": {"Vzz_1e21_V_per_m2": 3.61, "asymmetry": 0.31}, "F5": {"Vzz_1e21_V_per_m2": 9.9, "asymmetry": 0.34}}}, "structure": {"cell": {"a": 10.165, "b": 7.23, "c": 7.484}, "sites": [["Na", "4a", 0, 0, 0], ["Na", "4c", 0.2399, 0.25, 0.2769], ["Cu", "4b", 0, 0, 0.5], ["Sc", "4c", 0.2225, 0.25, 0.7503], ["F", "4c", 0.082, 0.25, 0.5106], ["F", "4c", 0.1431, 0.25, 0.0019], ["F", "4c", 0.3457, 0.25, 0.5421], ["F", "8d", 0.1246, -0.0004, 0.7342], ["F", "8d", 0.1395, 0.5594, 0.3454]], "relaxed_in": "r²SCAN+U (U = 3 eV on Cu)", "starting_structure": "a measured one from the Crystallography Open Database"}, "ground_state": {"method": "r²SCAN+U", "program": "dft", "energy_above_hull_meV_per_atom": 10, "magnetic_order": "antiferromagnetic"}, "notes_on_the_results": {"notes": ["By Löwdin's projections, Cu's d orbitals hold 9.14 electrons, and dxy + dx²−y² − (dxz + dyz)/2 − dz² is +0.72, with z along the axis of Vzz. These counts move charge from anions to cations, so they compare only between sites with like neighbours, and to about 0.03 electron. A positive imbalance makes Vzz more positive, but uneven p orbitals, which aren't counted, often outweigh it.", "Where the asymmetry is near 1, Vzz's sign and axis say little.", "The remaining notes are on the crystal's structure and ground state.", "The crystal's relaxation moved far from the starting structure.", "Its volume ends 6% smaller than in the measured structure from which it began, which is beyond the usual error.", "The electrons with a U may settle in several states, and this is the lowest that a search found in this cell."]}, "run_times": {"this_property": ["r²SCAN+U single point with electric field gradients (44 atoms, 72 k-points, spin-polarised): 1.9 min on 16 vCPUs (Intel Xeon).", "r²SCAN+U single point (44 atoms, 72 k-points, spin-polarised): 1.7 min on 16 vCPUs (AMD EPYC).", "Together these used 59 vCPU-minutes."]}}